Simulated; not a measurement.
{"formula": "CuGeO3", "space_group": "Pmma", "property": "vacancy", "of": {"defect": "Cu vacancy", "charge": 0}, "method": {"name": "r²SCAN+rVV10 supercell, relaxed in a fixed cell", "program": "our DFT code", "known_error": "In 25 pure metals the vacancy's energy was 0.3 eV from the measured one on average and up to 1.1 eV off, and five vacancies other than O's in compounds with a gap were 0.2 to 1.1 eV too low; no alloy or metallic compound was checked, and of magnetic compounds only two oxides, whose O vacancies were 0.3 and 0.9 eV too high."}, "notes": ["It is in an antiferromagnetic supercell of 80 atoms that repeats every 10.1 Å.", "In the compound the chemical potential of Cu is at most its element's, and wherever it is lower, the vacancy costs less by as much.", "Only the neutral defect was calculated, though in a crystal with a gap a charged one may cost less.", "The remaining notes are on the crystal's structure and ground state.", "Without a U, the gap in r²SCAN+rVV10 of a compound with moments on an open d shell can be several times too narrow.", "r²SCAN+rVV10 can choose the wrong magnetic order, or give one to a crystal that really has none."], "caution": "Some of these results are doubtful; see the notes after them.", "structure": {"cell": {"a": 8.23, "b": 2.947, "c": 4.819}, "sites": [["Cu", "2a", 0, 0, 0], ["Ge", "2f", 0.25, 0.5, 0.4337], ["O", "2e", 0.25, 0, 0.6403], ["O", "4j", 0.0776, 0.5, 0.2222]], "relaxed_in": "r²SCAN+rVV10", "starting_structure": "a measured one from the Crystallography Open Database"}, "values": {"formation_energy_with_its_atom_put_in_its_element_eV": 3.55, "the_same_with_no_atom_moved_eV": 4.53, "element_as": "fcc Cu (space group Fm-3m)", "change_of_net_moment_muB": 1.0}, "ground_state": {"method": "r²SCAN+rVV10", "program": "our DFT code", "energy_above_hull_meV_per_atom": 61, "magnetic_order": "antiferromagnetic"}, "notes_on_the_results": {"notes": ["Relaxing moves the nearest atoms: 4 O by 0.15 Å outwards.", "The crystal's gap in r²SCAN+rVV10 is 1.65 eV, and the vacancy leaves 4.0 empty states in it, about 0.5 eV above the valence band. Further empty levels lie down to about 0.2 eV under the conduction band.", "Many real oxides, nitrides and halides trap a hole on one or two anions beside a cation's vacancy, and a functional without exact exchange tends to spread it. So such a vacancy's empty levels may lie much deeper in the gap, and nothing here shows that it is a shallow acceptor.", "A learned potential (PET-OMat) gave DFT its first guess, and found no other low minimum by pushing the atoms around this vacancy. From the undistorted crystal, DFT reached the same energy. Three further starting structures for DFT had a new bond between two of the vacancy's anions. Those gave no clearly lower form. Also relaxed: the same site from a starting structure with bonded anions, 2.22 eV higher (its largest move is O's 0.78 Å and its shortest new contact is O–O at 1.49 Å).", "The remaining notes are on the crystal's structure and ground state.", "An estimate puts this formula's other structure higher. It rests on a stored DFT result in VASP's r²SCAN+rVV10, shifted by a fit to the scale of our DFT code's r²SCAN+rVV10. Only the shift depends on a structure that a learned potential relaxed."]}, "run_times": {"this_property": ["The learned potential PET-OMat, relaxations of a supercell with a vacancy (79 atoms, 1 defect position): 54 s on 16 vCPUs (AMD EPYC).", "Our DFT code, r²SCAN+rVV10 relaxation in a fixed cell, 6 runs (9 k-points, spin-polarised): from 45 s (80 atoms, 5 steps) to 2.7 min (79 atoms, 10 steps) on 16 vCPUs (AMD EPYC), summing to 9.6 min.", "Our DFT code, r²SCAN+rVV10 single point, 3 runs (spin-polarised): from 9 s (20 atoms, 108 k-points) to 57 s (79 atoms, 3×3×3 k-mesh) on 16 vCPUs (AMD EPYC), summing to 1.9 min.", "Our DFT code, r²SCAN+rVV10 single point (20 atoms, 36 k-points, spin-polarised): 9 s on 4 vCPUs (AMD EPYC).", "Together these used 3.3 vCPU-hours.", "Its runs, timed or not, include those on the perfect crystal, but not any shared ones behind its element's energy."]}}